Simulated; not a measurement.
{"formula": "KFe3(SO4)2(OH)6", "space_group": "R-3m", "property": "a calculation that gave no result", "of": {"calculation": "Bader's analysis"}, "method": {"name": "Bader's analysis, for the crystal as relaxed in r²SCAN+U (U = 2.5 eV on Fe)", "program": "dft"}, "notes": ["The remaining notes are on the crystal's structure and ground state.", "In our tests on oxides, the gap in r²SCAN with a U missed measured ones by 0.5 eV on average, and was about as often too wide as too narrow.", "r²SCAN+U can choose the wrong magnetic order, or give one to a crystal that really has none."], "caution": "The crystal's structure or ground state is in some doubt; see the notes after the results.", "structure": {"cell": {"a": 7.335, "c": 17.155}, "sites": [["K", "3a", 0, 0, 0], ["Fe", "9d", 0.5, 0, 0.5], ["H", "18h", 0.1366, 0.8634, 0.5552], ["S", "6c", 0, 0, 0.3092], ["O", "6c", 0, 0, 0.3947], ["O", "18h", 0.1103, 0.8897, 0.7199], ["O", "18h", 0.1273, 0.8727, 0.1356]], "relaxed_in": "r²SCAN+U (U = 2.5 eV on Fe)", "starting_structure": "a calculated one from the Materials Project"}, "ground_state": {"method": "r²SCAN+U", "program": "dft", "energy_above_hull_meV_per_atom": 0, "magnetic_order": "ferrimagnetic", "kind_of_order_is_decided_in_this_method": false}, "notes_on_the_results": {"notes": ["The DFT code has no result, since this run didn't finish.", "The remaining notes are on the crystal's structure and ground state.", "Learned potentials relaxed some other structures of this formula and put them higher, and DFT didn't calculate them, so one may still be lower.", "The magnetic order is undecided, since the lowest states are too close to rank with confidence.", "The gap depends on the order: in r²SCAN+U and on the same k-points, another state, with opposed spins and no net moment, has a gap that is 0.34 eV wider.", "A non-collinear magnetic order, of which none was calculated, is likely to be lower.", "In its magnetic order, a distortion shifts atoms by up to 0.01 Å, which is averaged out in the structure that is given."]}, "run_times": {"this_calculation": ["r²SCAN+U single point with Bader charges, stopped by an error, 3 runs (26 atoms, 6×6×6 k-mesh, spin-polarised): 90 s to 2.9 min each on 16 vCPUs (AMD EPYC), summing to 6.3 min."]}}